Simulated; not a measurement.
{"formula": "Pd2TiIn", "space_group": "Fm-3m", "property": "relaxed structure and ground state", "method": {"name": "rVV10", "program": "VASP 6.6.1", "in_general": "The crystal is relaxed with density functional theory in VASP, a plane-wave PAW code, using rVV10, a nonlocal van der Waals functional, with spin. DFT starts from a learned potential's guess (PET-MAD or PET-OMat) where that lies near the starting structure, and from the starting structure too where the guess goes far. A few collinear magnetic orders are tried wherever a moment survives, and the relaxation keeps the starting symmetry unless such an order lowers it. All this is at 0 K, for perfectly ordered crystals, without zero-point energy, spin–orbit coupling or a Hubbard U. VASP gives the energies, forces and stresses, and our own optimiser moves the atoms and the cell, with the stress corrected for the finite cutoff."}, "values": {"volume_Å3_per_atom": 17.12, "density_g_per_cm3": 9.11, "formation_energy_eV_per_atom": -0.527, "band_gap_eV": 0.0, "magnetic_order": "none"}, "structure": {"cell": {"a": 6.494}, "sites": [["Pd", "8c", 0.25, 0.25, 0.25], ["Ti", "4a", 0, 0, 0], ["In", "4b", 0.5, 0.5, 0.5]], "relaxed_in": "rVV10", "starting_structure": "a calculated one from the Materials Cloud three-dimensional crystals database, as copied in the data set Massive Atomic Diversity", "before_relaxation": {"space_group": "Fm-3m", "cell": {"a": 6.359}, "sites": [["Pd", "8c", 0.25, 0.25, 0.25], ["Ti", "4a", 0, 0, 0], ["In", "4b", 0.5, 0.5, 0.5]]}}, "notes_on_the_results": {"notes": ["Relaxed Pd₂TiIn: space group Fm-3m, 4 atoms in the primitive cell, 17.12 Å³ per atom, 9.11 g/cm³", "Neighbours: Pd has 4 Ti at 2.81 Å, 4 In at 2.81 Å and 6 Pd at 3.25 Å. Ti has 8 Pd at 2.81 Å and 6 In at 3.25 Å. In has 8 Pd at 2.81 Å and 6 Ti at 3.25 Å.", "Formation energy: −0.527 eV per atom, from fcc Pd (space group Fm-3m, ferromagnetic in rVV10, unlike the real metal), hcp Ti (space group P6_3/mmc) and fcc In (space group Fm-3m, not its usual form).", "Magnetism: no moments. No lower state came from starting with parallel or opposed spins.", "Band gap (rVV10): none, so it is a metal. The density of states at the Fermi level, averaged over about 0.1 eV, is 0.95 per eV per atom."]}, "run_times": {"this_calculation": ["VASP, rVV10 single point, 10 runs (light settings): from 23 s (4 atoms, 432 k-points) to 2.6 min (8 atoms, 256 k-points, spin-polarised) on 16 vCPUs, summing to 12 min.", "The learned potential PET-OMat, finite-difference Hessian to precondition DFT's relaxation, 2 runs (4 atoms): 7 s each on 4 vCPUs (Intel Xeon).", "VASP, rVV10 relaxation, 2 runs (4 atoms, 3 steps): 73 s (7×7×7 k-mesh) and 2.3 min (12×12×12 k-mesh) on 16 vCPUs.", "VASP, rVV10 single point with band energies (4 atoms, 9×9×9 k-mesh, bands at 72 k-points): 56 s on 16 vCPUs (Intel Xeon).", "Together these used 4.4 vCPU-hours."]}}